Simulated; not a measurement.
{"formula": "TiTa2NbC4", "space_group": "P2/m", "property": "Bader charges", "method": {"name": "r²SCAN, with Bader's analysis of the density", "program": "our DFT code", "known_error": "In our tests on over 100 crystals, our DFT code's and VASP's mean charges of an element differed by 0.01 e in the median, and by about 0.3 e at most, in perchlorates, where our DFT code's match a calculation with all the electrons."}, "notes": ["Sites are numbered by element in the order of the structure's list, and are given only where an element's atoms differ by 0.05 e or more.", "A Bader charge is not an oxidation state: in a salt it's usually smaller, and in an alloy it also counts how the atoms share the space.", "Our own script averages the atoms' charges, and gives any maximum of the density on a bond between two like atoms of a non-metal or metalloid to those atoms.", "Electrons between the atoms, as in an electride, count as an atom's unless the density has a maximum there.", "The values leave out spin–orbit coupling."], "structure": {"cell": {"a": 5.431, "b": 3.137, "c": 5.437, "beta": 109.4}, "sites": [["Ti", "1a", 0, 0, 0], ["Ta", "1e", 0.5, 0.5, 0], ["Ta", "1g", 0.5, 0, 0.5], ["Nb", "1f", 0, 0.5, 0.5], ["C", "2m", 0.2513, 0, 0.7537], ["C", "2n", 0.2493, 0.5, 0.2469]], "relaxed_in": "r²SCAN", "starting_structure": "a calculated one from the Alexandria database"}, "values": {"mean_charges_e": {"Ti": 1.77, "Ta": 2.03, "Nb": 1.86, "C": -1.92}, "charges_of_unlike_sites_e": {"Ta1": 2.06, "Ta2": 2.0}, "mean_basin_volumes_Å3": {"Ti": 8.0, "Ta": 10.6, "Nb": 10.7, "C": 11.9}}, "ground_state": {"method": "r²SCAN", "program": "our DFT code", "energy_above_hull_meV_per_atom": 10, "magnetic_order": "none"}, "run_times": {"this_property": ["Our DFT code, r²SCAN single point with Bader charges (8 atoms, 960 k-points): 9 s on 16 vCPUs (AMD EPYC)."]}}